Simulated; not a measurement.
{"formula": "RbFeCr2O8", "space_group": "Pnma", "property": "band gap", "method": {"name": "HSE06, without phonons or spin–orbit coupling", "program": "dft", "known_error": "In our tests on 44 magnetic insulators of 3d metals, HSE06 missed the measured gap, mostly an edge of absorption, by 0.7 eV on average, and was usually too wide."}, "notes": ["HSE06's band edges were sought on its k-mesh, at points where the ground state's bands lie at or near their edges, and where its own levels pointed to a narrower gap. So a place that symmetry doesn't fix is usually taken from those bands, and is only rough.", "Excitations within a partly filled d shell can absorb light far below this gap.", "Coordinates of k are in the reciprocal axes of the conventional cell.", "The remaining notes are on the crystal's structure and ground state.", "r²SCAN+U can choose the wrong magnetic order, or give one to a crystal that really has none."], "structure": {"cell": {"a": 14.593, "b": 5.467, "c": 8.803}, "sites": [["Rb", "4c", 0.1221, 0.25, 0.0487], ["Fe", "4c", 0.1576, 0.25, 0.506], ["Cr", "4c", 0.3373, 0.25, 0.2545], ["Cr", "4c", 0.4359, 0.25, 0.8155], ["O", "4c", 0.0298, 0.25, 0.5822], ["O", "4c", 0.2862, 0.25, 0.4239], ["O", "4c", 0.4448, 0.25, 0.28], ["O", "4c", 0.4594, 0.25, 0.6379], ["O", "8d", 0.1259, 0.5029, 0.3536], ["O", "8d", 0.1941, 0.5041, 0.6576]], "relaxed_in": "r²SCAN+U (U = 2.5 eV on Fe and 1 eV on Cr)", "starting_structure": "a calculated one from the Materials Project"}, "values": {"band_gap_eV": 3.32, "gap_type": "indirect", "valence_top_at": "Γ", "conduction_bottom_at": "near k = (0, 0.23, 0.5)", "least_direct_gap_eV": 3.39, "least_direct_gap_at": "zone-boundary point k = (0, 0, 0.5)", "sizes_of_the_largest_moments_within_atomic_spheres_μB": {"Fe": 4.03}}, "ground_state": {"method": "r²SCAN+U", "program": "dft", "energy_above_hull_meV_per_atom": 0, "band_gap_eV": 2.38, "magnetic_order": "antiferromagnetic"}, "run_times": {"this_property": ["HSE06 single point with band energies (48 atoms, 18 k-points, bands at 7 k-points, spin-polarised): 2.4 min on 32 vCPUs (AMD EPYC)."]}}